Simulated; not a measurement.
{"formula": "Cs2U2S5", "space_group": "Cmce", "property": "electric field gradients and quadrupole couplings", "method": {"name": "r²SCAN+rVV10", "program": "dft", "known_error": "In our tests on 74 crystals, none a known magnet or with a U, 83 quadrupole couplings lay typically 10% from the measured ones, but small ones can be far off, and in four salts with nearly degenerate d orbitals Fe's Mössbauer splittings were mostly 1.6 to 3 times too large."}, "notes": ["The gradients are for atoms at rest. Vzz is the tensor's principal value of largest size. A coupling is the size of eQVzz/h, for the isotope's tabulated quadrupole moment Q (Stone, IAEA, INDC(NDS)-0833, 2021). A site's number counts its element's sites in the structure's order.", "Spin–orbit coupling is left out, which can move the gradients at and beside U. In our tests it moved some heavy elements' by next to nothing, and Bi's in Bi₂Se₃ by over half.", "The remaining notes are on the crystal's structure and ground state.", "A partly filled 5f shell has several states in r²SCAN, and a calculation can end in one that is up to 0.1 eV per atom above the lowest, with another gap and another ranking of the magnetic orders.", "The ground state's moments on uranium are the spins alone, without the orbital moments that spin–orbit coupling brings. The real moments on uranium, and their order, may be quite different, or they may vanish.", "r²SCAN puts the filled 5f levels of uranium too high and the empty ones too low, so the real gap may be much wider than r²SCAN's.", "With spin–orbit coupling a gap in r²SCAN+rVV10 is usually too narrow, so it needn't be nearer the real one than the gap without.", "r²SCAN+rVV10 can choose the wrong magnetic order, or give one to a crystal that really has none."], "caution": "The crystal's structure or ground state is in some doubt; see the notes after the results.", "structure": {"cell": {"a": 16.678, "b": 7.695, "c": 7.7}, "sites": [["Cs", "8d", 0.209, 0, 0], ["U", "8f", 0, 0.1641, 0.3361], ["S", "4a", 0, 0, 0], ["S", "16g", 0.1021, 0.1434, 0.6433]], "relaxed_in": "r²SCAN+rVV10", "starting_structure": "a calculated one from the Alexandria database"}, "values": {"sites": {"Cs": {"Vzz_1e21_V_per_m2": -11.1, "asymmetry": 0.42, "isotope": "133Cs", "quadrupole_coupling_size_MHz": 0.92, "highest_NQR_line_MHz": 0.193}, "U": {"Vzz_1e21_V_per_m2": null}, "S1": {"Vzz_1e21_V_per_m2": -4.54, "asymmetry": 0.01, "Vzz_axis": "along a", "isotope": "33S", "quadrupole_coupling_size_MHz": 7.62, "highest_NQR_line_MHz": 3.81}, "S2": {"Vzz_1e21_V_per_m2": 3.1, "asymmetry": 0.46, "Vzz_axis": "at 90° to its shortest bond (to U)", "isotope": "33S", "quadrupole_coupling_size_MHz": 5.21, "highest_NQR_line_MHz": 2.7}}}, "ground_state": {"method": "r²SCAN+rVV10", "program": "dft", "energy_above_hull_meV_per_atom": 0, "magnetic_order": "antiferromagnetic"}, "notes_on_the_results": {"notes": ["In 10²¹ V/m², Vzz comes out as +13.5 (asymmetry 0.05) at U. That isn't given as a value, since the f shell may be partly filled, and this calculation can't be relied on for which of its orbitals are filled.", "By Löwdin's projections, S1's p orbital along the axis of Vzz holds 1.60 electrons, and the two across it 1.47 each on average; S2's p orbital along the axis of Vzz holds 1.48 electrons, and the two across it 1.53 each on average. These counts move charge from anions to cations, so they compare only between sites with like neighbours, and to about 0.03 electron. In our tests an imbalance of under 0.2 electron followed the gradient poorly.", "The gradients are those of the magnetic state, whose order, uneven filling of the orbitals or slight distortion can give a site a gradient or an asymmetry that the structure's symmetry forbids. Where it makes a site's atoms differ, the largest is given. Vzz runs from −4.54 to −4.30 at S1. An NQR line leaves out the hyperfine field of that order, which would split it.", "The remaining notes are on the crystal's structure and ground state.", "The ground state's band edges weren't searched for again with spin–orbit coupling, so its gap with that may be too wide."]}, "run_times": {"this_property": ["r²SCAN+rVV10 single point with electric field gradients (36 atoms, 128 k-points, spin-polarised): 13 min on 16 vCPUs (Intel Xeon).", "r²SCAN+rVV10 single point (36 atoms, 128 k-points, spin-polarised): 13 min on 16 vCPUs (Intel Xeon).", "Together these used 7.1 vCPU-hours."]}}